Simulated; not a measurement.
{"formula": "PbPtF6", "space_group": "R-3m", "property": "large polarons", "method": {"name": "r²SCAN, by Fröhlich's model and Feynman's solution of it, from the band masses, the Born charges and the vibrations at Γ", "program": "dft", "known_error": "In our tests on six simple semiconductors and halides, the electrons' coupling lay within 20% of the value that follows from measurements in five (listed by Devreese, arXiv:cond-mat/0004497) and was half of it in CuCl (whose measured phonon we took from memory), and holes, edges of d or f bands and compounds of Pb, Bi or Po weren't tested."}, "notes": ["Spin–orbit coupling is left out. Where an edge is made of the levels of Pb or Pt, other than s levels, it can change that carrier's mass severalfold, and the other values change with the mass.", "Masses are in electron masses, at the polar phonons' energy from each band edge, and α is the Fröhlich coupling. The model leaves out short-range forces, which can trap a carrier whatever its α.", "Here k is in the reciprocal vectors of the cell that is given.", "The remaining notes are on the crystal's structure and ground state.", "A real form can lie above another if it is made at high pressure or temperature. DFT can also misrank two forms, as r²SCAN puts rutile above anatase, and hcp Co above bcc.", "In our tests on compounds of Rh, Ir, Pd, Pt or Au with oxygen or a halogen, the gap in r²SCAN was typically 30 to 50% narrower than HSE06's, which may itself be too wide.", "With spin–orbit coupling a gap in r²SCAN is usually too narrow, so it needn't be nearer the real one than the gap without."], "caution": "Some of these results are doubtful; see the notes after them.", "structure": {"cell": {"a": 7.294, "c": 7.094}, "sites": [["Pb", "3a", 0, 0, 0], ["Pt", "3b", 0, 0, 0.5], ["F", "18h", 0.1184, 0.8816, 0.6743]], "relaxed_in": "r²SCAN", "starting_structure": "a calculated one from the Materials Project"}, "values": {"electron_frohlich_coupling": null, "electron_polaron_binding_meV": null, "electron_polaron_mass_m_e": null, "hole_frohlich_coupling": null, "hole_polaron_binding_meV": null, "hole_polaron_mass_m_e": null, "mean_longitudinal_polar_phonon_meV": null}, "ground_state": {"method": "r²SCAN", "program": "dft", "energy_above_hull_meV_per_atom": 9, "magnetic_order": "none"}, "notes_on_the_results": {"notes": ["A vibration at Γ is imaginary, at 65i cm⁻¹, so the crystal would distort. That vibration's kinetic energy is 100% F.", "ε∞ is 3.32. What follows is for the undistorted crystal, and leaves out any vibration that stays imaginary with the long wave's own field. By the others, 1/ε∞ − 1/ε₀, as a mean over directions, is 0.291. The longitudinal polar modes that screen most lie between 8 and 76 meV. One mean stands for them only roughly. Of all this, only ε∞ counts as a value.", "Electrons, at the zone-boundary point k = (0, 1, 0.5): the conductivity mass is 0.87, and α uses ⟨√m⟩² = 0.84, over 2 bands. Summed over the polar modes, α is 7.56, and with a mean phonon of 20 meV the length √(ħ/2mω) is 15.0 Å. The polaron is bound by 180 meV, and its mass is 22. The bands' mixing, which is left out, would make the polaron heavier. By direction and band, the masses run from about 0.41 to 2.1 or more, so one mass stands for them only roughly. The polaron's binding and mass are unsure, since so strongly coupled a carrier may well trap itself and hop, which a large polaron's model doesn't describe. None of these numbers for the electrons counts as a value, since the crystal would distort.", "Holes, at a point near k = (0.04, 0, 0.94): the conductivity mass is 2.3, and α uses ⟨√m⟩² = 3.0. Summed over the polar modes, α is 14.33, and with a mean phonon of 20 meV the length √(ħ/2mω) is 8.0 Å. The polaron is bound by 497 meV, and its mass is 5100. With the band's anisotropy, the coupling is taken to add to the polaron's mass as α = 19.02 would in a round band. By direction and band, the masses run from about 0.98 to 8.9 or more, so one mass stands for them only roughly. The polaron's binding and mass are unsure, since so strongly coupled a carrier may well trap itself and hop, which a large polaron's model doesn't describe. At 0.48 Å⁻¹ from this edge the band is still within 0.03 eV of it, where even the heaviest fitted mass would put it 0.10 eV away. So the band is flatter along that way than the model takes it to be, or has another valley there, and these carriers' values are rough. None of these numbers for the holes counts as a value, since the crystal would distort.", "The remaining notes are on the crystal's structure and ground state.", "The crystal lies 9 meV per atom above another structure of this formula, one from our own calculations in space group R-3."]}, "run_times": {"this_property": ["r²SCAN DFPT Γ-point phonons, permittivity and Born charges with their ground state (8 atoms, 175 k-points, further k-points of its own for the field's response): 25 s on 16 vCPUs (AMD EPYC).", "r²SCAN single point with band energies, 5 runs (8 atoms, 100 k-points): from 6 s (bands at 1 k-point) to 20 s (bands at 197 k-points) on 4 vCPUs (AMD EPYC), summing to 45 s.", "Together these used 9.7 vCPU-minutes."]}}